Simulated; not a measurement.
{"property": "hyperfine couplings of a paramagnetic defect, as ESR and ENDOR would see them", "host": "hafnon, HfSiO₄", "formula": "HfSiO4", "defect": "P on a site of Si next to Y on a site of Hf", "symbol": "P_Si–Y_Hf", "charge": -1, "spin_S": "1/2", "method": "Every coupling is calculated by DFT, and not measured, in the plane-wave PAW program VASP 6.6.1 (a patched build), with the tensors as in Szász, Hornos, Marsman and Gali (Phys. Rev. B 88, 075202). Each is under its method's name: the screened hybrid HSE06; DD-PBE0, an unscreened hybrid with a share of 1/ε∞ = 0.269 of exact exchange (with ε∞ from r²SCAN in our DFT code); the meta-GGA r²SCAN; or the GGA PBEsol. With less exact exchange a trapped carrier tends to spread further. The cell has 180 sites, on r²SCAN's lattice from our DFT code, with the Γ point alone, a cutoff of 400 eV and the PAW files Hf_sv, O, P_GW, Si_GW and Y_sv. The starting structure and the spin came from an earlier search over sites, shapes and spins, in r²SCAN and HSE06 in our DFT code. HSE06 relaxed it at that spin, aiming at forces under 0.05 eV/Å. Each method was then made self-consistent at that one structure and spin, from HSE06's orbitals. The contact term includes VASP's perturbative term for the core's polarisation at O, which VASP finds with a GGA's potential in every method. It leaves out the frozen core's polarisation at Hf, P, Si and Y. No quadrupole coupling is given for Hf, as the field gradient there depends too much on the PAW file or on spin–orbit coupling. The calculation is scalar-relativistic, with no spin–orbit coupling, and so has no g shift and no orbital term. It has no vibrations either. Nuclear spins, moments and abundances are from EasySpin's table, after Stone (IAEA INDC(NDS)-0658 and 0650).", "lab_check": "For nuclei other than transition-metal guests' own, the method passed its check against 73 measured couplings of 45 centres: HSE06's median error in a coupling's size was 7%, with 65 within 30%. DD-PBE0's was 7%, r²SCAN's 10% and PBEsol's 19%. HSE06's median error in 16 measured quadrupole couplings' sizes was 8%, and 58 of 71 centres had the point group of their source's model. Signs weren't checked, and many of the measured values were read from abstracts or from others' tables. Another 8 measured centres have no finished calculation.", "known_error": "In tests in HSE06 on a few centres, the largest coupling of the atom with the most spin changed by up to 7% in a cell twice as large (5 centres, in SiC, AlN, Si₃N₄ and HfO₂), by up to 3% with a higher cutoff and finer grids (9 centres), and by under 1% when relaxed further (10). In the first two of those tests, weaker couplings changed by up to 11% and 6%. All of those were at the Γ point. For five more centres in smaller cells of InGaZnO₄, In₂O₃ and ZnO, three of them at a mean-value point, the higher cutoff and finer grids changed none by over 4%. In narrower gaps the spin reaches further, and the errors are larger: for Se⁺ in Si, in PBEsol, 512 sites on a mesh changed the nearest Si's coupling by about 20%, and a weaker one by over a factor of two. Each PAW file was tested on a few small radicals or free ions, against all-electron X2C in PySCF in the same functional, with the coupling's operator by our own code. Each isotope below has VASP's error in a for the worst test with s-like spin, and for the worst with pure p or d spin, whose a comes from polarisation alone, where there was such a test. Those errors are percentages of the all-electron HSE06 value, and a positive one lies on the side away from zero. With p or d spin, much of r²SCAN's and PBEsol's difference from HSE06 in a is this error in the core's treatment, so b and the atoms' spins compare the functionals more fairly. The field gradients weren't tested in that way. Quadrupole couplings of B, Zn, Ga, Ge and In may be somewhat off. Searching 61 defects again, with three times the random moves, found a lower state at 7 of their 183 stable charges (4%).", "definitions": "Couplings are for H = S·A·I, with the state's whole spin S, and include the sign of the isotope's magnetic moment. The isotropic part a is the contact term. The axial part b is half of the dipolar principal value of largest size, so an axial tensor has a + 2b along its axis and a − b across it. At g = 2, 28.0 MHz splits a line by 1 mT. Vzz is the electric field gradient's principal value of largest size, and η is |Vxx − Vyy|/|Vzz|. In the methods other than HSE06, b and Vzz are from the principal values whose axes lie nearest to HSE06's. An atom's spin is the net spin, in electrons, of all the space that is nearer to it than to any other atom, so a vacancy's is shared among its neighbours. The parts by angular momentum are those within its PAW sphere, which misses much of a diffuse orbital and can take in some of a neighbour's. Places are in Å from the defect's middle. They and the axes are in the Cartesian frame of the primitive cell below. A small v is a vacancy.", "notes": ["In the search this charge was never the lowest, at any Fermi level in the gap, so it would be seen only out of equilibrium, as after light or irradiation."], "structure_in_HSE06": {"in_words": "One Y lies on an 8-fold site of Hf, with 8 O at 2.22 to 2.41 Å. One P lies on a 4-fold site of Si, with 4 O at 1.58 to 1.68 Å. Those two atoms are 3.79 Å apart.", "atoms_as_element_x_y_z_spin": ["Y -1.74 0.06 -0.74 0.00", "P 1.74 -0.06 0.74 0.48", "O 0.53 -0.04 -0.28 0.02", "O 1.57 1.19 1.74 0.04", "O 2.78 0.38 -0.50 0.17", "O 1.24 -1.15 1.92 0.17", "O -1.79 -2.12 -1.15 0.00", "O -1.77 2.24 -1.16 0.00", "O -3.95 0.06 -0.39 0.00", "O -1.78 1.32 1.23 0.00", "O -0.51 0.07 -2.74 0.00", "O -1.79 -1.20 1.25 0.00", "O -3.03 0.06 -2.77 0.00"]}, "spin_on_all_atoms_by_element": {"HSE06": {"Hf": 0.03, "O": 0.47, "P": 0.48, "Si": 0.01, "Y": 0.0}, "DD-PBE0": {"Hf": 0.03, "O": 0.47, "P": 0.49, "Si": 0.01, "Y": 0.0}, "r²SCAN": {"Hf": 0.04, "O": 0.46, "P": 0.48, "Si": 0.01, "Y": 0.0}, "PBEsol": {"Hf": 0.06, "O": 0.48, "P": 0.45, "Si": 0.01, "Y": 0.0}}, "isotopes": {"³¹P": {"I": "1/2", "γ/2π_MHz/T": 17.251, "natural_abundance_percent": 100.0, "tests_on_radicals": {"with s-like spin": {"all_electron_a_in_HSE06_MHz": 1159, "VASP's_error_percent": {"HSE06": 2, "r²SCAN": -4, "PBEsol": 3}}, "with pure p spin": {"all_electron_a_in_HSE06_MHz": 131, "VASP's_error_percent": {"HSE06": 14, "r²SCAN": -21, "PBEsol": 31}}, "VASP's_error_in_b_in_HSE06_percent": -1}}, "⁸⁹Y": {"I": "1/2", "γ/2π_MHz/T": -2.095, "natural_abundance_percent": 100.0, "tests_on_radicals": {"with pure d spin": "none", "with s-like spin": {"all_electron_a_in_HSE06_MHz": -782, "VASP's_error_percent": {"HSE06": 3, "r²SCAN": 4, "PBEsol": 3}}, "VASP's_error_in_b_in_HSE06_percent": 8}}, "¹⁷O": {"I": "5/2", "γ/2π_MHz/T": -5.774, "Q_barn": -0.0256, "natural_abundance_percent": 0.038, "tests_on_radicals": {"with s-like spin": {"all_electron_a_in_HSE06_MHz": -275, "VASP's_error_percent": {"HSE06": 3, "r²SCAN": 15, "PBEsol": 6}}, "with pure p spin": {"all_electron_a_in_HSE06_MHz": -58.8, "VASP's_error_percent": {"HSE06": 5, "r²SCAN": 69, "PBEsol": 19}}, "VASP's_error_in_b_in_HSE06_percent": 2}}, "¹⁷⁷Hf": {"I": "7/2", "γ/2π_MHz/T": 1.728, "Q_barn": 3.37, "natural_abundance_percent": 18.6, "tests_on_radicals": {"with pure d spin": "none", "with s-like spin": {"all_electron_a_in_HSE06_MHz": 511, "VASP's_error_percent": {"HSE06": 10, "r²SCAN": 10, "PBEsol": 12}}, "VASP's_error_in_b_in_HSE06_percent": -7}}, "²⁹Si": {"I": "1/2", "γ/2π_MHz/T": -8.465, "natural_abundance_percent": 4.6832, "tests_on_radicals": {"with s-like spin": {"all_electron_a_in_HSE06_MHz": -416, "VASP's_error_percent": {"HSE06": 1, "r²SCAN": -5, "PBEsol": 2}}, "with pure p spin": {"all_electron_a_in_HSE06_MHz": -145, "VASP's_error_percent": {"HSE06": 3, "r²SCAN": -15, "PBEsol": 8}}, "VASP's_error_in_b_in_HSE06_percent": -1}}}, "about_the_shells": "No symmetry was imposed on the runs. The approximate point group has those of the crystal's operations that keep the nearby atoms within 0.07 Å (0.2 Å in a flexible network, if its bonds match), and the main spins and their couplings within 15%, in HSE06 or on a mesh if one was run. Spins and tensors are averaged over it, since the supercell and its k-point often have less symmetry than the defect. Where they split like nuclei by more than that, the group found is too low. A shell is the nuclei of one element that lie about as far from the defect's middle and whose principal values match within about 5% of the largest, by symmetry or by chance. Its values are their mean, and its place, neighbours and axis are those of one of them. Only the defect's own atoms, those with the most spin and the most strongly coupled are given, and none that lies nearly as close to the defect's image in the next cell. The values are for one frozen structure, whose spin can be gathered on fewer atoms than ESR finds. A real centre that hops or tunnels between like distortions shows their average, and one on another of the host's sites may differ.", "approximate_point_group": "C1", "shells": [{"nucleus": "³¹P", "count": 1, "role": "the defect's own and the one with the most spin in HSE06", "place_Å": "1.74 -0.06 0.74", "neighbours": "4 O at 1.58 to 1.68 Å", "spin_on_each_atom": {"HSE06": 0.484, "DD-PBE0": 0.486, "r²SCAN": 0.483, "PBEsol": 0.447}, "spin_in_its_sphere_in_HSE06": {"s": 0.127, "p": 0.169, "d": 0.045}, "isotropic_a_MHz": {"HSE06": 2857, "DD-PBE0": 2868, "r²SCAN": 2841, "PBEsol": 2664}, "axial_b_MHz": {"HSE06": 134, "DD-PBE0": 136, "r²SCAN": 132, "PBEsol": 116}, "principal_values_in_HSE06_MHz": [3126, 2742, 2703], "axis_of_b_in_HSE06": "0.79 -0.60 0.13"}, {"nucleus": "⁸⁹Y", "count": 1, "role": "the defect's own", "place_Å": "-1.74 0.06 -0.74", "from_the_nearest_atom_with_the_most_spin_Å": 3.79, "neighbours": "8 O at 2.22 to 2.41 Å", "spin_on_each_atom": {"HSE06": 0.001, "DD-PBE0": 0.001, "r²SCAN": 0.001, "PBEsol": 0.002}, "spin_in_its_sphere_in_HSE06": {"p": 0.001, "d": 0.001}, "isotropic_a_MHz": {"HSE06": -1.01, "DD-PBE0": -1.0, "r²SCAN": -0.99, "PBEsol": -1.37}, "axial_b_MHz": {"HSE06": -0.1, "DD-PBE0": -0.1, "r²SCAN": -0.1, "PBEsol": -0.13}, "principal_values_in_HSE06_MHz": [-1.22, -0.93, -0.9], "axis_of_b_in_HSE06": "0.96 0.27 0.10"}, {"nucleus": "¹⁷O", "count": 1, "place_Å": "2.78 0.38 -0.50", "from_the_nearest_atom_with_the_most_spin_Å": 1.68, "neighbours": "1 P at 1.68 Å and 2 Hf at 2.08 to 2.19 Å", "spin_on_each_atom": {"HSE06": 0.168, "DD-PBE0": 0.169, "r²SCAN": 0.164, "PBEsol": 0.159}, "spin_in_its_sphere_in_HSE06": {"s": 0.016, "p": 0.122}, "isotropic_a_MHz": {"HSE06": -142, "DD-PBE0": -144, "r²SCAN": -147, "PBEsol": -130}, "core's_part_of_a_in_HSE06_MHz": 20.1, "axial_b_MHz": {"HSE06": -27.0, "DD-PBE0": -27.2, "r²SCAN": -26.7, "PBEsol": -24.4}, "principal_values_in_HSE06_MHz": [-196, -116, -115], "axis_of_b_in_HSE06": "-0.20 -0.59 0.78", "quadrupole_coupling_eQVzz/h_MHz": {"HSE06": -4.03, "DD-PBE0": -4.04, "r²SCAN": -3.9, "PBEsol": -3.81}, "η_in_HSE06": 0.4}, {"nucleus": "¹⁷O", "count": 1, "place_Å": "1.24 -1.15 1.92", "from_the_nearest_atom_with_the_most_spin_Å": 1.68, "neighbours": "1 P at 1.68 Å and 2 Hf at 2.11 to 2.18 Å", "spin_on_each_atom": {"HSE06": 0.165, "DD-PBE0": 0.166, "r²SCAN": 0.162, "PBEsol": 0.157}, "spin_in_its_sphere_in_HSE06": {"s": 0.015, "p": 0.119}, "isotropic_a_MHz": {"HSE06": -138, "DD-PBE0": -140, "r²SCAN": -143, "PBEsol": -126}, "core's_part_of_a_in_HSE06_MHz": 19.6, "axial_b_MHz": {"HSE06": -26.2, "DD-PBE0": -26.4, "r²SCAN": -25.9, "PBEsol": -23.5}, "principal_values_in_HSE06_MHz": [-191, -113, -111], "axis_of_b_in_HSE06": "0.71 0.27 -0.65", "quadrupole_coupling_eQVzz/h_MHz": {"HSE06": -4.23, "DD-PBE0": -4.23, "r²SCAN": -4.1, "PBEsol": -3.99}, "η_in_HSE06": 0.69}, {"nucleus": "¹⁷O", "count": 1, "place_Å": "1.57 1.19 1.74", "from_the_nearest_atom_with_the_most_spin_Å": 1.61, "neighbours": "1 P at 1.61 Å and 2 Hf at 2.19 to 2.30 Å", "spin_on_each_atom": {"HSE06": 0.037, "DD-PBE0": 0.037, "r²SCAN": 0.035, "PBEsol": 0.038}, "spin_in_its_sphere_in_HSE06": {"s": 0.003, "p": 0.022}, "isotropic_a_MHz": {"HSE06": -29.2, "DD-PBE0": -29.3, "r²SCAN": -31.8, "PBEsol": -30.3}, "core's_part_of_a_in_HSE06_MHz": 3.66, "axial_b_MHz": {"HSE06": -5.64, "DD-PBE0": -5.67, "r²SCAN": -5.41, "PBEsol": -5.38}, "principal_values_in_HSE06_MHz": [-40.5, -23.8, -23.5], "axis_of_b_in_HSE06": "0.71 -0.59 -0.39", "quadrupole_coupling_eQVzz/h_MHz": {"HSE06": -5.82, "DD-PBE0": -5.84, "r²SCAN": -5.66, "PBEsol": -5.39}, "η_in_HSE06": 0.44}, {"nucleus": "¹⁷O", "count": 1, "place_Å": "0.53 -0.04 -0.28", "from_the_nearest_atom_with_the_most_spin_Å": 1.58, "neighbours": "1 P at 1.58 Å, 1 Hf at 2.24 Å and 1 Y at 2.32 Å", "spin_on_each_atom": {"HSE06": 0.017, "DD-PBE0": 0.017, "r²SCAN": 0.015, "PBEsol": 0.02}, "spin_in_its_sphere_in_HSE06": {"s": 0.001, "p": 0.011}, "isotropic_a_MHz": {"HSE06": -8.24, "DD-PBE0": -8.21, "r²SCAN": -9.19, "PBEsol": -8.97}, "core's_part_of_a_in_HSE06_MHz": 1.98, "axial_b_MHz": {"HSE06": -3.29, "DD-PBE0": -3.29, "r²SCAN": -3.18, "PBEsol": -3.42}, "principal_values_in_HSE06_MHz": [-14.8, -5.08, -4.81], "axis_of_b_in_HSE06": "-0.59 0.68 -0.44", "quadrupole_coupling_eQVzz/h_MHz": {"HSE06": -5.64, "DD-PBE0": -5.66, "r²SCAN": -5.48, "PBEsol": -5.22}, "η_in_HSE06": 0.33}, {"nucleus": "¹⁷⁷Hf", "count": 1, "place_Å": "4.82 0.08 -0.81", "from_the_nearest_atom_with_the_most_spin_Å": 3.45, "neighbours": "8 O at 2.08 to 2.28 Å", "spin_on_each_atom": {"HSE06": 0.005, "DD-PBE0": 0.005, "r²SCAN": 0.007, "PBEsol": 0.01}, "spin_in_its_sphere_in_HSE06": {"d": 0.006}, "isotropic_a_MHz": {"HSE06": -7.05, "DD-PBE0": -7.05, "r²SCAN": -8.35, "PBEsol": -6.11}, "axial_b_MHz": {"HSE06": 0.27, "DD-PBE0": 0.27, "r²SCAN": 0.28, "PBEsol": 0.36}, "principal_values_in_HSE06_MHz": [-7.36, -7.29, -6.5], "axis_of_b_in_HSE06": "-0.37 0.84 -0.41"}, {"nucleus": "²⁹Si", "count": 1, "place_Å": "4.82 0.06 -3.78", "from_the_nearest_atom_with_the_most_spin_Å": 5.47, "neighbours": "4 O at 1.62 to 1.63 Å", "spin_on_each_atom": {"HSE06": 0.001, "DD-PBE0": 0.001, "r²SCAN": 0.001, "PBEsol": 0.001}, "isotropic_a_MHz": {"HSE06": -1.88, "DD-PBE0": -1.81, "r²SCAN": -2.06, "PBEsol": -2.57}, "axial_b_MHz": {"HSE06": -0.23, "DD-PBE0": -0.23, "r²SCAN": -0.24, "PBEsol": -0.26}, "principal_values_in_HSE06_MHz": [-2.33, -1.7, -1.6], "axis_of_b_in_HSE06": "0.79 0.23 -0.57"}], "agreement_between_methods": {"about": "Each is against HSE06. The overlap is 1 − Σ|s − s′|/Σ(|s| + |s′|) over all atoms, and is 1 where their spins are the same. The counts and the mean are over the shells above that have a principal value of 5 MHz or more in HSE06, and the mean is of the changes' sizes, in the principal value whose axis lies nearest to that of HSE06's largest. DD-PBE0 has nearly HSE06's share of exact exchange in this host, so their agreement is little test.", "DD-PBE0": {"overlap_of_the_atoms'_spins": 1.0, "shells_with_the_same_sign_of_a": "6 of 6", "same_strongest_shell": true, "mean_change_in_the_largest_principal_value_percent": 0}, "r²SCAN": {"overlap_of_the_atoms'_spins": 0.98, "shells_with_the_same_sign_of_a": "6 of 6", "same_strongest_shell": true, "mean_change_in_the_largest_principal_value_percent": 5}, "PBEsol": {"overlap_of_the_atoms'_spins": 0.94, "shells_with_the_same_sign_of_a": "6 of 6", "same_strongest_shell": true, "mean_change_in_the_largest_principal_value_percent": 8}}, "host_crystal": {"space_group": "I4_1/amd", "primitive_cell_Å": ["3.2906 3.2906 2.9854", "-3.2906 -3.2906 2.9854", "3.2906 -3.2906 -2.9854"], "supercell_matrix": [[3, 1, 1], [-1, 0, 2], [-2, -3, -2]], "nearest_image_Å": 13.7}, "run_times": ["a rough start in PBEsol or PBEsol+U, an HSE06 relaxation, and the couplings in HSE06 and then in the three other methods, in VASP (180 atoms): 12,450 s on 16 vCPUs (AMD EPYC)."]}